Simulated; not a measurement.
{"formula": "Ba3Sc4O9", "space_group": "R-3", "property": "dielectric response", "method": {"name": "r²SCAN perturbation theory, at 0 K", "program": "dft", "known_error": "In our tests against measurements, in r²SCAN, electronic permittivities under 5, in transition metals' compounds, were typically 10% off (4 crystals), and static ones from 20 to 40 were 16% off (20, mostly measured at room temperature)."}, "notes": ["The indices and the reflectance, at normal incidence, hold well below the gap and above the vibrations, and the polarisability is by Clausius and Mossotti's relation. A single permittivity is a mean over directions, and the single index and the reflectance follow from the mean electronic permittivity. The principal indices are listed lowest first, and the birefringence is their spread.", "Tensors have x along a and y in the plane of a and b, and a Born tensor is that of the atom at its site's listed position, with a row for each direction of the field. An element's sites are numbered in the structure's order.", "The listed frequencies are harmonic, at Γ and transverse, with each degenerate set given once. Stability away from Γ wasn't calculated.", "The remaining notes are on the crystal's structure and ground state.", "The gap in r²SCAN is typically 20 to 30% too narrow, by our tests."], "values": {"static_permittivity": 25.6, "electronic_permittivity": 4.33, "ionic_permittivity": 21.3, "refractive_index": 2.08, "principal_refractive_indices": [2.061, 2.061, 2.117], "birefringence": 0.055, "reflectance_below_the_gap": 0.123, "electronic_polarisability_Å3_per_formula_unit": 28.9, "static_permittivity_tensor": [[22.6, 0, 0], [0, 22.6, 0], [0, 0, 31.6]], "electronic_permittivity_tensor": [[4.25, 0, 0], [0, 4.25, 0], [0, 0, 4.48]], "born_charges_e": [{"site": "Ba1", "mean": 2.78, "tensor": [[2.89, -0.01, 0], [0.01, 2.89, 0], [0, 0, 2.58]]}, {"site": "Ba2", "mean": 2.72, "tensor": [[2.84, 0, 0], [0, 2.84, 0], [0, 0, 2.49]]}, {"site": "Sc1", "mean": 3.5, "tensor": [[3.33, -0.01, 0], [0.01, 3.33, 0], [0, 0, 3.84]]}, {"site": "Sc2", "mean": 4.11, "tensor": [[3.89, 0.02, 0], [-0.02, 3.89, 0], [0, 0, 4.57]]}, {"site": "O1", "mean": -2.72, "tensor": [[-2.03, 0.01, 0.02], [0, -3.34, -0.51], [0.01, -0.62, -2.8]]}, {"site": "O2", "mean": -2.55, "tensor": [[-2.8, -0.54, 0.53], [-0.54, -2.19, 0.22], [0.44, 0.15, -2.66]]}], "infrared_active_frequencies_cm-1": [61, 98, 111, 122, 149, 160, 177, 218, 288, 295, 327, 349, 368, 453, 492, 495, 595, 724], "permittivity_that_each_adds": [4.17, 3.47, 0.01, 1.85, 0.82, 1.83, 0.11, 0.11, 3.23, 1.29, 2.04, 0.56, 0.38, 1.03, 0.01, 0.22, 0.15, 0.0], "other_optical_frequencies_cm-1": [82, 92, 138, 174, 238, 301, 359, 360, 381, 462, 502, 651], "highest_polar_longitudinal_frequency_cm-1": 724}, "structure": {"cell": {"a": 5.791, "c": 23.806}, "sites": [["Ba", "3a", 0, 0, 0], ["Ba", "6c", 0, 0, 0.4213], ["Sc", "6c", 0, 0, 0.1577], ["Sc", "6c", 0, 0, 0.2821], ["O", "9e", 0.5, 0, 0], ["O", "18f", 0.011, 0.4824, 0.4438]], "relaxed_in": "r²SCAN", "starting_structure": "a guess, made by putting other elements into another crystal's structure, and relaxing or resizing it with learned potentials"}, "ground_state": {"method": "r²SCAN", "program": "dft", "energy_above_hull_meV_per_atom": 0, "magnetic_order": "none"}, "notes_on_the_results": {"notes": ["Of the 21.3 that the ions add to the mean permittivity, 4.17 comes from the vibration at 61 cm⁻¹ (kinetic energy 85% Ba and 10% O), 3.47 from that at 98 cm⁻¹ (69% Ba, 21% O and 11% Sc) and 3.23 from that at 288 cm⁻¹ (57% Sc and 42% O). The polar vibrations' mean frequency, weighted by what each adds and taken over inverse squares, is 108 cm⁻¹.", "The lowest optical vibration's kinetic energy is 85% Ba and 10% O, and the highest one's 93% O.", "The structure's symmetry forbids piezoelectricity."]}, "run_times": {"this_property": ["r²SCAN DFPT Γ-point phonons, permittivity and Born charges with their ground state (16 atoms, 49 k-points, further k-points of its own for the field's response): 28 s on 16 vCPUs (AMD EPYC)."]}}